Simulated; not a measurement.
{"formula": "Cs2NpI2Br4", "space_group": "I4/mmm", "property": "magnetic ground state among collinear orders", "method": {"name": "r²SCAN+U (U = 1 eV on Np)", "program": "dft", "known_error": "Our tests don't give its error for the magnetic order of a compound of Np or Pu, and it can choose the wrong order, or give one to a crystal that really has none."}, "notes": ["The moments are spins alone, and a site's is that within a sphere whose radius is about 0.4 of its atom's shortest bond.", "The values with spin–orbit coupling rest on a further run, with no atom moved and the spins started along c. All the others leave it out. A small change in an actinide's spin doesn't show that the coupling matters little.", "The moments on neptunium are the spins alone, without the orbital moment, which opposes the spin and is usually as large or larger. The real moments on neptunium, and their order, may be quite different, or they may vanish.", "With spin–orbit coupling a gap in r²SCAN+U is usually too narrow, so it needn't be nearer the real one than the gap without."], "caution": "Some of these results are doubtful; see the notes after them.", "structure": {"cell": {"a": 8.127, "c": 11.562}, "sites": [["Cs", "4d", 0, 0.5, 0.25], ["Np", "2a", 0, 0, 0], ["I", "4e", 0, 0, 0.2605], ["Br", "8h", 0.2404, 0.2404, 0]], "relaxed_in": "r²SCAN+U (U = 1 eV on Np)", "starting_structure": "a calculated one from the Alexandria database"}, "values": {"magnetic_order": "antiferromagnetic", "kind_of_order_is_decided_in_this_method": true, "net_moment_μB_per_formula_unit": 0.0, "site_moments_μB": {"Np": [3.01, -3.01], "I": [0.03, -0.03], "Br": [0.03, -0.03]}, "with_spin_orbit": {"sizes_of_spin_moments_μB": {"Np": 2.87}}, "without_it_on_the_same_k_points": {"sizes_of_spin_moments_μB": {"Np": 3.01}}, "list_of_orders": [{"order": "the ground state's order (spins opposed in none of the Np–Np pairs at 8.13 Å and all at 8.15 Å)", "energy_meV_per_magnetic_atom": -1.2}, {"order": "spins opposed in all of the Np–Np pairs at 8.13 Å and half at 8.15 Å", "energy_meV_per_magnetic_atom": -0.7}, {"order": "spins opposed in half of the Np–Np pairs at 8.13 Å and half at 8.15 Å", "energy_meV_per_magnetic_atom": -0.7}, {"order": "parallel spins", "energy_meV_per_magnetic_atom": 0}]}, "ground_state": {"method": "r²SCAN+U", "program": "dft", "energy_above_hull_meV_per_atom": 4}, "notes_on_the_results": {"notes": ["By their coarse meshes of k-points, the list's energies can be several meV off.", "Spins are parallel out to 8.13 Å, and opposed in all of the Np–Np pairs at 8.15 Å and in none at 11.49 Å. The spins form alternating (001) layers, 5.8 Å apart. With its spins parallel, the net moment is 3.00 μB per formula unit, which counts the spin outside the spheres too. The spins lie 8.1 Å or more apart and hardly couple, so they would be paramagnetic at all but the lowest temperatures.", "This is the lowest state found from four collinear starts. The list's distances and energies, per Np, are from rougher runs with fewer k-points, on the structure relaxed from parallel spins. With the full k-points, and relaxed only where that promised a gain, this state lies 1.2 meV per Np below parallel spins. Relaxing this order promised next to no gain, so its structure is the one to which the parallel start relaxed.", "The electrons with a U may settle in several states, and this is the lowest that a search found in this cell. A run that starts from free atoms' orbitals, with high parallel spins, ends instead in another insulating state. That lies 77 meV per atom above the lowest state that a search of the orbitals finds, with both on a starting guess that a learned potential had relaxed and DFT hadn't."]}}